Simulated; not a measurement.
{"formula": "BaNdGaO4", "space_group": "P2_12_12_1", "property": "point defect", "of": {"defect": "La on Ba's site"}, "method": {"name": "r²SCAN supercell at one k-point, searched from several starting structures in PBEsol, relaxed in VASP, given its energies by single points in our DFT code, corrected for its size, and set against HSE06's band edges", "program": "VASP 6.6.1 for the supercells' structures, with our DFT code for their energies, our DFT code for the band edges and the permittivity, and pydefect 0.10.1 for the correction", "known_error": "Twenty donors' levels were 0.15 eV from measured ones on average, but the seven deeper than 0.1 eV were 0.4 off and the worst 1.4; formation energies were 0.5 eV off for Schottky and Frenkel pairs, nearly all in halides, and a like calculation of neutral oxygen vacancies was 0.8 eV off. All those tests but the oxygen vacancies' had VASP's energies for the supercells, and not our DFT code's. The cells weren't relaxed again in our DFT code, which would usually change the energies only slightly."}, "notes": ["Charges from +1 to −1 were calculated, in a supercell of 112 atoms whose images lie 12.2 Å apart. There, at one mean-value k-point, away from Γ, VASP relaxed eleven defect structures with PBEsol, and then, with r²SCAN, the best at each charge that the defect held. A relaxation stops, often at its first step in the second functional, once it is predicted to gain under 4 meV more in the first or 8 meV in the second, and that gain is counted. One that runs out of steps may have up to 50 meV left. The size correction (after Kumagai and Oba) uses a static permittivity of 17.2 to 19.2 by axis.", "Aligned by the mean electrostatic potential, HSE06's valence-band top lies 0.76 eV below r²SCAN's, and its conduction-band bottom 0.23 eV above r²SCAN's, whose gap is 4.49 eV with the supercell's settings. The 4f electrons of Nd are held in the core, so any band edge, level or trapping that they would bring is left out. Unless it is said below, a deep level stays put while those edges move, so its depth changes by that edge's shift.", "Where La has a partly filled d or f shell, its levels are less sure, since r²SCAN misplaces such a shell.", "This La has its usual valence at a charge of +1, so at −1 the last electrons may be trapped on the host's atoms beside it. Only the nearest neighbours are listed, so longer bonds may be left out. HSE06 often makes so wide a gap too narrow, by a few tenths of an eV or, in the widest, by over 2 eV, so levels may lie further from one edge or both than is given, and one just inside the true gap may be missed. The edges' error also passes into the formation energies of charged states, and of those with a shallow or localised carrier.", "The remaining notes are on the crystal's structure and ground state.", "Nd is calculated as trivalent, with its 4f electrons held in the core, so their moment and levels are left out. Its PAW file is pslibrary's, regenerated with an added f projector that was set by agreement with VASP.", "The gap in r²SCAN is usually too narrow, but the 4f levels that are left out, above all Pr's and Tb's, can really lie inside a wide gap, and make the real one narrower still."], "caution": "Some of these results are doubtful; see the notes after them.", "values": {"host_band_gap_eV": 5.47, "stable_charges": [1, -1], "further_charges_may_be_stable": true, "transition_levels": [{"charges": "+1/-1", "above_valence_band_eV": 4.45, "below_conduction_band_eV": 1.03}], "formation_energy_with_fermi_level_at_valence_band_top_eV": {"+1": -2.8, "-1": 6.1}, "formation_energy_with_fermi_level_in_mid_gap_eV": -0.06, "growth_for_these_energies": {"favours_the_defect": "most", "chemical_potentials_from_elements_at_0_K_eV": {"La": -3.78, "Ba": -2.37}, "in_equilibrium_with": ["solid Nd₃GaO₆ from the Materials Project", "solid BaGa₄ from the Materials Project", "solid BaLaGa₃O₇ from Alexandria", "solid BaLaGaO₄ from the Materials Project"]}}, "structure": {"cell": {"a": 5.861, "b": 7.113, "c": 9.942}, "sites": [["Ba", "4a", 0.0058, 0.0797, 0.4211], ["Nd", "4a", 0.0136, 0.2476, 0.7996], ["Ga", "4a", 0.0134, 0.5347, 0.4172], ["O", "4a", 0.0009, 0.9017, 0.9227], ["O", "4a", 0.1648, 0.7504, 0.4707], ["O", "4a", 0.2436, 0.4469, 0.3036], ["O", "4a", 0.2445, 0.9859, 0.183]], "relaxed_in": "r²SCAN", "starting_structure": "a measured one from the Crystallography Open Database"}, "ground_state": {"method": "r²SCAN", "program": "our DFT code", "energy_above_hull_meV_per_atom": 0, "magnetic_order_without_4f_moments": "none"}, "notes_on_the_results": {"notes": ["The formation energies and levels are from single points in our DFT code with r²SCAN, at the same k-point, on the structures that VASP relaxed: the perfect cell's and the defect's at charges of +1, 0 and −1, and also as the trapped electron distorts it. The elements' energies are our DFT code's too, as the chemical potentials are. The structures, the spins, the orbitals that decide which states count and the relaxation that follows a capture are VASP's. So are r²SCAN's own gap and band edges above. Our DFT code holds the 4f electrons of Nd in the core too, with an f projector that was set by agreement with VASP.", "The level (+1/−1) takes more than one electron at once, but there the charge 0 lies 0.06 eV higher with its electron self-trapped (and its self-interaction taken out), so near that a negative U isn't shown.", "At a charge of +1, it has 7 O at 2.31 to 2.98 Å, where Ba had 7 O at 2.57 to 3.02 Å. At a charge of −1, it has 8 O at 2.44 to 3.06 Å, where Ba had 7 O at 2.57 to 3.02 Å (of which 1 O is now 3.09 Å away), and lies 0.4 Å off the site, and one O atom has moved 0.8 Å off its site.", "The following capture's numbers are only for information, and aren't settled, since one of its two states is never stable. At a charge of 0 the defect can capture a hole from the valence-band top, which frees 4.51 eV. The atoms then move, by 5.7 amu^½ Å in mass-weighted distance, and give 1.83 eV to phonons, so the emission peaks at 2.68 eV. Of that relaxation, 0.28 eV is the correction for the cell's size, mostly for the ions' polarisation beyond it. The motion and its forces are only those within the cell. By the forces that set off that motion, the phonons' mean energy is 45 meV, and so the Huang–Rhys factor is 41. That makes the band 0.67 eV wide at half its height in the cold, and 0.80 eV at 300 K. The two states' parabolas cross 0.98 eV up, which is the classical barrier to capture without light. Any error in HSE06's gap passes into these energies. This capture is at the level (+1/0), 4.51 eV above the valence-band top and 0.97 eV below the conduction-band bottom. That isn't among the levels above, since the state at a charge of 0 misses being stable by 0.06 eV where it comes nearest. In that state the electron traps itself. 36% of its orbital is on one Ga, with 33% in all on three O nearby. The Ga's 4 bonds to O, of 1.86 Å, lengthen by between 0.05 and 0.30 Å. The Ga moves 0.35 Å relative to those neighbours.", "With the Fermi level at the valence-band top, the formation energy is 1.71 eV at a charge of 0. By these runs that charge is never stable.", "O₂ is taken as no richer than at 1000 K and 1 bar, and all else is at 0 K. With the Fermi level less than 2.80 eV above the valence-band top its energy is below zero, so it would form until it had pushed the Fermi level back."]}, "run_times": {"this_property": ["Our DFT code, r²SCAN single point (28 atoms, 24 k-points): 18 s on 4 vCPUs (AMD EPYC).", "Our DFT code, HSE06 single point with band energies (28 atoms, 18 k-points, bands at 2 k-points): 4.8 min on 16 vCPUs (Intel Xeon).", "Our DFT code, r²SCAN single point with band energies (28 atoms, 60 k-points, bands at 4 k-points): 39 s on 4 vCPUs (AMD EPYC).", "Our DFT code, r²SCAN DFPT Γ-point phonons, permittivity and Born charges with their ground state (28 atoms, 24 k-points, 96-point k-mesh for the field's response in a reduced basis): 17 min on 16 vCPUs (AMD EPYC).", "pydefect, finite-size charge corrections, 19 runs: 2 to 6 s each on 4 vCPUs, summing to 56 s.", "Our DFT code, r²SCAN single point, 5 runs (112 atoms, 1 k-point): from 14 s to 91 s (spin-polarised) on 16 vCPUs (Intel Xeon), summing to 3.7 min.", "Our DFT code, r²SCAN single point with band energies (28 atoms, 60 k-points, bands at 14 k-points): 55 s on 16 vCPUs (Intel Xeon).", "Its runs, timed or not, include those on the perfect crystal, and any on an element, but not those behind its hull of competing phases."]}}